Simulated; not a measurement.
{"formula": "GeTe2F12", "space_group": "Pnnm", "property": "refractive index and optical absorption", "method": {"name": "r²SCAN by independent particles, moved to HSE06's gap, without excitons, local fields, phonons or spin–orbit coupling", "program": "dft", "known_error": "In our tests on 54 crystals with direct gaps over 1.2 eV, it missed the refractive index measured below the gap by 3% on average, while Abbe numbers were about a quarter too high, and absorption near the edge was often only half the measured."}, "notes": ["Local fields would lower the index and the absorption most for light polarised perpendicular to its chains. If p, d or f levels of Te form a band edge, spin–orbit coupling mixes them, which can shrink the spread between polarisations.", "The onsets rest on HSE06's gap, which is too narrow in such halides, and leave out excitons, which lower a real edge and so take back part of that error. In our tests on five, that gap lay from 1.5 eV under the measured edge of absorption to 0.3 above it.", "Coordinates of k are in the reciprocal axes of the conventional cell.", "The remaining notes are on the crystal's structure and ground state.", "The gap of a halide in r²SCAN is typically 25 to 35% too narrow, by our tests."], "caution": "Some of these results are doubtful; see the notes after them.", "structure": {"cell": {"a": 7.09, "b": 10.832, "c": 6.369}, "sites": [["Ge", "2a", 0, 0, 0], ["Te", "4g", 0.3848, 0.2944, 0], ["F", "4g", 0.1621, 0.1274, 0], ["F", "4g", 0.3828, 0.6254, 0], ["F", "8h", 0.0176, 0.69, 0.2946], ["F", "8h", 0.1395, 0.924, 0.1989]], "relaxed_in": "r²SCAN", "starting_structure": "a guess, made by putting other elements into another crystal's structure, and relaxing or resizing it with learned potentials"}, "values": {"refractive_index_at_long_wavelengths": 1.51, "electronic_permittivity": 2.28, "refractive_index_at_589_nm": 1.53, "refractive_index_at_589_nm_by_polarisation": {"along a": 1.48, "along b": 1.54, "along c": 1.55}, "birefringence_at_long_wavelengths": 0.068, "birefringence_at_589_nm": 0.074, "abbe_number": 48, "onset_of_direct_absorption_at_1_per_μm_eV": 6.7, "onset_above_band_gap_eV": 0.04, "onset_of_direct_absorption_at_10_per_μm_eV": 6.89, "direct_absorption_at_589_nm_per_μm": 0, "efficiency_of_an_ideal_solar_cell_0.5_μm_thick_by_direct_absorption_percent": 0.0}, "ground_state": {"method": "r²SCAN", "program": "dft", "energy_above_hull_meV_per_atom": 0, "magnetic_order": "none"}, "notes_on_the_results": {"notes": ["Every transition is moved up by 0.98 eV, which makes the least direct gap 6.70 eV, as in HSE06. The band gap in HSE06 is 6.66 eV, and without phonons nothing is absorbed between the two.", "The transition across r²SCAN's least direct gap, at a point near k = (0, 0, 0.27), is allowed: its Kane energy 2|p|²/m is 1.67 eV, as a mean over polarisations (0.00 along a, 0.00 along b and 5.0 along c).", "Some polarisation reaches 1 per μm at 6.70 eV, and at 6.89 eV all of them do, a spread of 0.19 eV. By axis, it is first reached at 6.89 eV along a, 6.84 eV along b and 6.70 eV along c.", "Up to 14 eV, the mean ε₂, smoothed, has 5 peaks, of which the lowest in energy and the most prominent are 2.0 at 7.2 eV, 3.3 at 7.9 eV, 2.0 at 9.2 eV and 2.0 at 10.7 eV.", "Spin–orbit coupling, which is left out, narrows the least direct gap by 0.07 eV, and may move the onsets by as much."]}, "run_times": {"this_property": ["HSE06 single point with band energies (30 atoms, 18 k-points, bands at 10 k-points): 65 s on 16 vCPUs (AMD EPYC).", "r²SCAN single point with independent-particle optics, 2 runs (30 atoms, 36 k-points): 71 s (1 k-point for the optics, 67 empty bands) and 33 min (107 empty bands) on 4 vCPUs (AMD EPYC).", "Together these used 2.6 vCPU-hours."]}}